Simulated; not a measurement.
{"material": "amorphous Ge₀.₉Mg₀.₁O₁.₉ on Ga₂AsP", "family": "amorphous insulators on silicon, germanium and other cubic channels", "design": {"channel": "Ga2AsP", "host": "Ge", "guest": "Mg", "share": 0.1, "nitrogen": 0}, "what": "one periodic stack of amorphous Ge₀.₉Mg₀.₁O₁.₉ and Ga₂AsP(001), with two interfaces", "formula": "Ga48Mg5As20Ge43O103P20", "method": "A stack is periodic, with two abrupt interfaces on Ga₂AsP(001), and has no native oxide, interlayer, hydrogen or fixed charge. Both of the channel's faces end in Ga. The insulator has just enough extra anions to take the electrons of the faces' cut bonds. The channel is an unstrained, ordered cell of eight atoms, and not a random alloy. The insulator was melted and quenched between the faces by the learned potential PET-MAD, with every mass set to 25 u, under restraints that keep the channel whole, its back bonds free of anions, the anions apart and the film unpolarised. Then r²SCAN relaxed it for up to about eight steps at one k-point, with the channel's inner planes held, and lined up the two sides by the potentials at their atoms. The insulator's edges are medians over 6 cells of the glass alone, which PET-MAD quenched and r²SCAN relaxed. They are from PBE0 with 1/ε∞ of exact exchange, in one snapshot of PET-MAD's zero-point and 300 K vibrations. The channel's edges are HSE06's at r²SCAN's lattice, with the valence edge raised as spin–orbit coupling raises r²SCAN's. The code is our DFT code, but for the channel's lattice and spin–orbit shift and the glass's ε∞, which are VASP's.", "check_against_measurements": {"summary": "This method failed its check, against internal photoemission from one group on 12 channels and photoemission from seven groups on silicon. Between channels, a change in the insulator's conduction edge over the channel's valence edge was 0.68 eV off (root mean square), where 0.5 was allowed and predicting no change gives 0.70. A change of insulator was 0.69 eV off for electrons, against 0.64, and 0.87 for holes, against 0.92. Without silica, both were about twice as far off as predicting no change. Against internal photoemission, the conduction edges of insulators other than silica lay 0.5 eV too low on silicon, on average, and 0.5 eV too high on germanium. Barriers for holes were 0.7 eV too high on average, and Al₂O₃'s and HfO₂'s on silicon 0.9 to 2.3 eV too high. Nine of the alloy channels weren't compared, SiGe among them. The channel's gap, which the barrier for electrons subtracts, is unchecked, as are the density, the permittivity and the bonds.", "properties": {}}, "caveats": ["The potential feels no long-range field, and it sets where the ions near the interface end up, and so the interface's dipole. Melting eight pairs again in r²SCAN moved their mean barriers by up to 0.7 eV, and the standard errors leave that out.", "A stack has a gap if r²SCAN gives it over 0.3 eV at its one k-point. The others are averaged in, and the mean is unsound if they are the majority.", "By our own rule, a cell is partly crystallised if its cations' strongest Bragg peak is over half a perfect crystal's. Glassy ones have 0.15 to 0.4 of it, and some lie between.", "The hybrid's gaps of these glasses can miss those of real films by about 2 eV either way. Silica's is 9.9 eV against a measured 8.9 (Afanas'ev and Stesmans, 2000)."], "this_stack": {"electron_barrier_ev": -0.298, "hole_barrier_ev": 4.762, "r2scan_gap_at_one_k_point_ev": 0.777}, "mean_of_all_stacks": {"electron_barrier_ev": -0.108, "hole_barrier_ev": 4.573, "percent_with_a_gap": 100.0}, "partly_crystallised": false, "strongest_bragg_peak_of_the_cations": 0.207, "mean_atom_of_the_channel_faces": {"bonds_to_insulator_anions": 1.938, "bonds_to_insulator_cations": 0.125, "bonds_along_the_face": 0.0, "share_with_under_four_bonds": 0.062}, "largest_force_left_ev_angstrom": 0.1, "quench_ps": 14.1, "structure_from_learned_potential": {"lattice_angstrom": [[11.115, 0.0, 0.0], [0.0, 11.115, 0.0], [0.0, 0.0, 33.209]], "sites_fractional": [["Ga", 0.9793, 0.962, 0.4186], ["Ga", 0.2719, 0.2903, 0.4263], ["Ga", 0.9953, 0.4768, 0.4222], ["Ga", 0.2614, 0.7695, 0.4147], ["Ga", 0.4985, 0.9831, 0.4158], ["Ga", 0.7701, 0.2797, 0.4209], ["Ga", 0.4985, 0.4805, 0.4237], ["Ga", 0.7494, 0.7746, 0.4199], ["P", 0.1313, 0.3761, 0.3779], ["As", 0.3695, 0.1293, 0.3821], ["P", 0.1229, 0.8741, 0.3753], ["As", 0.3817, 0.6221, 0.379], ["P", 0.6254, 0.3726, 0.3783], ["As", 0.8719, 0.1201, 0.3803], ["P", 0.6237, 0.8715, 0.3729], ["As", 0.8733, 0.6238, 0.3825], ["Ga", 0.0056, 0.2472, 0.3377], ["Ga", 0.2466, 0.0059, 0.3362], ["Ga", 1.0, 0.7432, 0.3362], ["Ga", 0.2464, 0.5021, 0.336], ["Ga", 0.5029, 0.2461, 0.3373], ["Ga", 0.746, 0.0037, 0.335], ["Ga", 0.5026, 0.7447, 0.3341], ["Ga", 0.7475, 0.5006, 0.3374], ["P", 0.125, 0.125, 0.2929], ["As", 0.375, 0.375, 0.2929], ["P", 0.125, 0.625, 0.2929], ["As", 0.375, 0.875, 0.2929], ["P", 0.625, 0.125, 0.2929], ["As", 0.875, 0.375, 0.2929], ["P", 0.625, 0.625, 0.2929], ["As", 0.875, 0.875, 0.2929], ["Ga", 0.0044, 0.0, 0.251], ["Ga", 0.2456, 0.25, 0.251], ["Ga", 0.0044, 0.5, 0.251], ["Ga", 0.2456, 0.75, 0.251], ["Ga", 0.5044, 0.0, 0.251], ["Ga", 0.7456, 0.25, 0.251], ["Ga", 0.5044, 0.5, 0.251], ["Ga", 0.7456, 0.75, 0.251], ["P", 0.125, 0.375, 0.2092], ["As", 0.375, 0.125, 0.2092], ["P", 0.125, 0.875, 0.2092], ["As", 0.375, 0.625, 0.2092], ["P", 0.625, 0.375, 0.2092], ["As", 0.875, 0.125, 0.2092], ["P", 0.625, 0.875, 0.2092], ["As", 0.875, 0.625, 0.2092], ["Ga", 0.0044, 0.25, 0.1674], ["Ga", 0.2456, 0.0, 0.1674], ["Ga", 0.0044, 0.75, 0.1674], ["Ga", 0.2456, 0.5, 0.1674], ["Ga", 0.5044, 0.25, 0.1674], ["Ga", 0.7456, 0.0, 0.1674], ["Ga", 0.5044, 0.75, 0.1674], ["Ga", 0.7456, 0.5, 0.1674], ["P", 0.125, 0.125, 0.1255], ["As", 0.375, 0.375, 0.1255], ["P", 0.125, 0.625, 0.1255], ["As", 0.375, 0.875, 0.1255], ["P", 0.625, 0.125, 0.1255], ["As", 0.875, 0.375, 0.1255], ["P", 0.625, 0.625, 0.1255], ["As", 0.875, 0.875, 0.1255], ["Ga", 0.005, 0.9995, 0.0841], ["Ga", 0.2468, 0.2512, 0.0827], ["Ga", 0.0012, 0.5058, 0.0829], ["Ga", 0.2543, 0.7426, 0.0864], ["Ga", 0.4979, 0.0081, 0.0839], ["Ga", 0.7503, 0.2447, 0.0831], ["Ga", 0.5108, 0.4951, 0.0823], ["Ga", 0.7452, 0.752, 0.0831], ["P", 0.1353, 0.3869, 0.0411], ["As", 0.3723, 0.1312, 0.0386], ["P", 0.1335, 0.8702, 0.0489], ["As", 0.3819, 0.6253, 0.0421], ["P", 0.6384, 0.3735, 0.0413], ["As", 0.8728, 0.1127, 0.0382], ["P", 0.6272, 0.8904, 0.045], ["As", 0.8695, 0.6274, 0.0399], ["Ga", 0.9777, 0.2828, 0.0127], ["Ga", 0.2637, 0.9676, 0.005], ["Ga", 0.0209, 0.7455, 0.0064], ["Ga", 0.2295, 0.5414, 0.9978], ["Ga", 0.5239, 0.2467, 0.9997], ["Ga", 0.7131, 0.0174, 0.9935], ["Ga", 0.5, 0.7733, 0.006], ["Ga", 0.7761, 0.4751, 0.9954], ["O", 0.7928, 0.8323, 0.5588], ["O", 0.9311, 0.0236, 0.8514], ["O", 0.6097, 0.1321, 0.9707], ["O", 0.6578, 0.4919, 0.7464], ["O", 0.5978, 0.0974, 0.7555], ["Ge", 0.5381, 0.5213, 0.7786], ["Ge", 0.9005, 0.0874, 0.697], ["O", 0.8317, 0.3138, 0.8033], ["O", 0.8351, 0.5847, 0.6017], ["Ge", 0.8656, 0.5838, 0.5488], ["O", 0.19, 0.2499, 0.4722], ["O", 0.5807, 0.7244, 0.962], ["O", 0.3104, 0.9055, 0.529], ["Mg", 0.5428, 0.1107, 0.9134], ["O", 0.1122, 0.1924, 0.8582], ["O", 0.0216, 0.398, 0.65], ["Ge", 0.3139, 0.6249, 0.9058], ["O", 0.4744, 0.4044, 0.6753], ["Ge", 0.2676, 0.9939, 0.788], ["O", 0.223, 0.3299, 0.6288], ["O", 0.7509, 0.8064, 0.6438], ["O", 0.2483, 0.3884, 0.8268], ["O", 0.5409, 0.9189, 0.9083], ["O", 0.3818, 0.2403, 0.5438], ["O", 0.1237, 0.6501, 0.9799], ["O", 0.7648, 0.4874, 0.8637], ["O", 0.6559, 0.8989, 0.8083], ["Ge", 0.869, 0.3799, 0.8494], ["Ge", 0.7927, 0.5657, 0.7354], ["Ge", 0.5084, 0.2726, 0.8415], ["Ge", 0.9052, 0.3077, 0.7575], ["O", 0.6941, 0.022, 0.6149], ["Ge", 0.6166, 0.9994, 0.7141], ["O", 0.0369, 0.7436, 0.7334], ["O", 0.7639, 0.0124, 0.6966], ["Ge", 0.7842, 0.3041, 0.5304], ["Ge", 0.3827, 0.9169, 0.9268], ["O", 0.4165, 0.9726, 0.8004], ["O", 0.5174, 0.0438, 0.6763], ["O", 0.5973, 0.6052, 0.6407], ["O", 0.4275, 0.5269, 0.8875], ["O", 0.7213, 0.7298, 0.8924], ["O", 0.4411, 0.4734, 0.5954], ["O", 0.2031, 0.1353, 0.777], ["O", 0.6619, 0.7858, 0.4696], ["Ge", 0.7815, 0.5889, 0.9046], ["O", 0.4565, 0.3637, 0.9693], ["O", 0.8238, 0.0199, 0.5001], ["O", 0.5361, 0.3971, 0.8117], ["Mg", 0.3029, 0.358, 0.5731], ["O", 0.6209, 0.0525, 0.4444], ["O", 0.1881, 0.9414, 0.8308], ["O", 0.039, 0.9966, 0.5409], ["Mg", 0.8478, 0.4136, 0.6614], ["O", 0.1497, 0.5852, 0.7874], ["O", 0.8181, 0.5849, 0.6819], ["O", 0.9708, 0.2394, 0.5082], ["O", 0.5857, 0.0845, 0.5297], ["O", 0.6941, 0.3719, 0.6353], ["Ge", 0.1657, 0.4714, 0.6436], ["O", 0.8908, 0.3691, 0.9798], ["O", 0.5226, 0.2963, 0.894], ["O", 0.1219, 0.2004, 0.695], ["Ge", 0.1435, 0.552, 0.5536], ["Ge", 0.0884, 0.3437, 0.4951], ["O", 0.4088, 0.5377, 0.749], ["O", 0.5917, 0.5985, 0.5482], ["Ge", 0.9804, 0.1432, 0.8817], ["O", 0.0531, 0.0368, 0.4604], ["Ge", 0.3234, 0.8722, 0.5803], ["Ge", 0.3639, 0.4484, 0.7086], ["O", 0.233, 0.5178, 0.6885], ["O", 0.5966, 0.1363, 0.8394], ["Mg", 0.7386, 0.2057, 0.6145], ["Ge", 0.6844, 0.0907, 0.489], ["Ge", 0.1865, 0.2423, 0.7399], ["O", 0.2239, 0.9082, 0.7457], ["O", 0.1788, 0.6152, 0.8772], ["O", 0.1342, 0.3926, 0.5462], ["O", 0.9623, 0.8579, 0.9713], ["O", 0.003, 0.7472, 0.8276], ["Ge", 0.2486, 0.2662, 0.8614], ["Ge", 0.0648, 0.9945, 0.5921], ["Ge", 0.0499, 0.9338, 0.938], ["Ge", 0.538, 0.0455, 0.6241], ["O", 0.9852, 0.9373, 0.7797], ["O", 0.5569, 0.6673, 0.7985], ["Ge", 0.5571, 0.4531, 0.6327], ["Mg", 0.817, 0.834, 0.5007], ["O", 0.8518, 0.3992, 0.7204], ["Ge", 0.0682, 0.8986, 0.7368], ["Ge", 0.346, 0.81, 0.4891], ["O", 0.9128, 0.1583, 0.7443], ["Ge", 0.7958, 0.9016, 0.6036], ["O", 0.3905, 0.3824, 0.4456], ["O", 0.9988, 0.0823, 0.9297], ["O", 0.009, 0.4524, 0.8442], ["O", 0.6306, 0.34, 0.5442], ["O", 0.7895, 0.6508, 0.5093], ["Ge", 0.9759, 0.0818, 0.5022], ["O", 0.7349, 0.2412, 0.4804], ["Ge", 0.6209, 0.652, 0.4971], ["O", 0.9134, 0.5509, 0.7724], ["Ge", 0.4112, 0.3986, 0.9211], ["O", 0.3069, 0.5285, 0.9485], ["Ge", 0.6376, 0.7809, 0.7726], ["O", 0.8827, 0.3753, 0.44], ["O", 0.2237, 0.7371, 0.4677], ["O", 0.1105, 0.1377, 0.6084], ["O", 0.334, 0.779, 0.9066], ["Ge", 0.5291, 0.2204, 0.5511], ["O", 0.072, 0.484, 0.4726], ["O", 0.3881, 0.7327, 0.5919], ["O", 0.0524, 0.8504, 0.8906], ["O", 0.7483, 0.9289, 0.9492], ["O", 0.9076, 0.1971, 0.6575], ["O", 0.0169, 0.6378, 0.5436], ["O", 0.372, 0.0671, 0.9166], ["O", 0.3696, 0.1963, 0.8374], ["O", 0.3973, 0.8877, 0.9813], ["Ge", 0.1194, 0.4448, 0.8072], ["Ge", 0.6517, 0.822, 0.9287], ["Ge", 0.0777, 0.2422, 0.6452], ["O", 0.6021, 0.5427, 0.4608], ["O", 0.7222, 0.5262, 0.947], ["O", 0.456, 0.7126, 0.5089], ["O", 0.3892, 0.88, 0.4428], ["O", 0.7699, 0.7191, 0.7532], ["O", 0.3197, 0.3175, 0.7351], ["Ge", 0.7459, 0.6531, 0.6389], ["O", 0.878, 0.2618, 0.8844], ["O", 0.0714, 0.3399, 0.7664], ["Ge", 0.0447, 0.6926, 0.8799], ["O", 0.1981, 0.9485, 0.9537], ["O", 0.1581, 0.579, 0.607], ["Ge", 0.0173, 0.6664, 0.7781], ["O", 0.4178, 0.9788, 0.602], ["O", 0.297, 0.5551, 0.5397], ["Ge", 0.4367, 0.6145, 0.5597], ["O", 0.9356, 0.9583, 0.6195], ["O", 0.5492, 0.1946, 0.6059], ["O", 0.2745, 0.3212, 0.9092], ["O", 0.0148, 0.978, 0.6959], ["Ge", 0.0313, 0.9206, 0.83], ["O", 0.8192, 0.1949, 0.5649], ["O", 0.9396, 0.6173, 0.9079], ["O", 0.1812, 0.8915, 0.6026], ["O", 0.5722, 0.8559, 0.7307], ["O", 0.8801, 0.8512, 0.4432], ["Ge", 0.5652, 0.0271, 0.8016], ["O", 0.8724, 0.4313, 0.5374]]}, "structure_after_r2scan": {"lattice_angstrom": [[11.115, 0.0, 0.0], [0.0, 11.115, 0.0], [0.0, 0.0, 33.209]], "sites_fractional": [["Ga", 0.9744, 0.9592, 0.4166], ["Ga", 0.2646, 0.2899, 0.4235], ["Ga", 0.9943, 0.4825, 0.4206], ["Ga", 0.2563, 0.765, 0.4089], ["Ga", 0.4909, 0.9799, 0.4143], ["Ga", 0.7737, 0.2792, 0.4193], ["Ga", 0.4933, 0.4764, 0.4212], ["Ga", 0.7412, 0.7745, 0.4177], ["P", 0.1283, 0.3798, 0.3761], ["As", 0.3653, 0.1287, 0.3815], ["P", 0.1185, 0.8749, 0.3729], ["As", 0.3814, 0.6193, 0.3769], ["P", 0.6263, 0.3708, 0.3777], ["As", 0.8705, 0.119, 0.3793], ["P", 0.6181, 0.8719, 0.3714], ["As", 0.8681, 0.6239, 0.382], ["Ga", 0.0049, 0.2471, 0.337], ["Ga", 0.2459, 0.0056, 0.3352], ["Ga", 0.9974, 0.7413, 0.3352], ["Ga", 0.2458, 0.5014, 0.3345], ["Ga", 0.5022, 0.244, 0.337], ["Ga", 0.7443, 0.0029, 0.3343], ["Ga", 0.5011, 0.743, 0.3328], ["Ga", 0.7455, 0.4994, 0.3364], ["P", 0.125, 0.125, 0.2929], ["As", 0.375, 0.375, 0.2929], ["P", 0.125, 0.625, 0.2929], ["As", 0.375, 0.875, 0.2929], ["P", 0.625, 0.125, 0.2929], ["As", 0.875, 0.375, 0.2929], ["P", 0.625, 0.625, 0.2929], ["As", 0.875, 0.875, 0.2929], ["Ga", 0.0044, 0.0, 0.251], ["Ga", 0.2456, 0.25, 0.251], ["Ga", 0.0044, 0.5, 0.251], ["Ga", 0.2456, 0.75, 0.251], ["Ga", 0.5044, 0.0, 0.251], ["Ga", 0.7456, 0.25, 0.251], ["Ga", 0.5044, 0.5, 0.251], ["Ga", 0.7456, 0.75, 0.251], ["P", 0.125, 0.375, 0.2092], ["As", 0.375, 0.125, 0.2092], ["P", 0.125, 0.875, 0.2092], ["As", 0.375, 0.625, 0.2092], ["P", 0.625, 0.375, 0.2092], ["As", 0.875, 0.125, 0.2092], ["P", 0.625, 0.875, 0.2092], ["As", 0.875, 0.625, 0.2092], ["Ga", 0.0044, 0.25, 0.1674], ["Ga", 0.2456, 0.0, 0.1674], ["Ga", 0.0044, 0.75, 0.1674], ["Ga", 0.2456, 0.5, 0.1674], ["Ga", 0.5044, 0.25, 0.1674], ["Ga", 0.7456, 0.0, 0.1674], ["Ga", 0.5044, 0.75, 0.1674], ["Ga", 0.7456, 0.5, 0.1674], ["P", 0.125, 0.125, 0.1255], ["As", 0.375, 0.375, 0.1255], ["P", 0.125, 0.625, 0.1255], ["As", 0.375, 0.875, 0.1255], ["P", 0.625, 0.125, 0.1255], ["As", 0.875, 0.375, 0.1255], ["P", 0.625, 0.625, 0.1255], ["As", 0.875, 0.875, 0.1255], ["Ga", 0.0031, 0.0009, 0.0841], ["Ga", 0.2451, 0.2518, 0.0829], ["Ga", 0.0006, 0.5056, 0.0829], ["Ga", 0.2525, 0.7436, 0.0859], ["Ga", 0.4981, 0.0074, 0.0838], ["Ga", 0.7487, 0.2456, 0.083], ["Ga", 0.5086, 0.4974, 0.0827], ["Ga", 0.7449, 0.7513, 0.083], ["P", 0.1325, 0.3863, 0.0401], ["As", 0.3688, 0.1295, 0.0382], ["P", 0.1282, 0.8691, 0.0476], ["As", 0.3784, 0.625, 0.0406], ["P", 0.6351, 0.375, 0.0407], ["As", 0.8702, 0.113, 0.0369], ["P", 0.6258, 0.8884, 0.0437], ["As", 0.8674, 0.6245, 0.0388], ["Ga", 0.9744, 0.2839, 0.0109], ["Ga", 0.2591, 0.9669, 0.0043], ["Ga", 0.0188, 0.7411, 0.0049], ["Ga", 0.2233, 0.5398, 0.9972], ["Ga", 0.5202, 0.2461, 0.0006], ["Ga", 0.7101, 0.017, 0.9927], ["Ga", 0.496, 0.7734, 0.0049], ["Ga", 0.773, 0.4719, 0.9944], ["O", 0.8004, 0.8142, 0.5565], ["O", 0.9172, 0.0216, 0.8511], ["O", 0.6031, 0.1305, 0.9709], ["O", 0.6416, 0.4886, 0.7425], ["O", 0.5628, 0.0916, 0.7436], ["Ge", 0.5211, 0.5207, 0.7742], ["Ge", 0.8782, 0.0899, 0.6934], ["O", 0.8156, 0.3116, 0.8028], ["O", 0.8236, 0.5773, 0.5987], ["Ge", 0.8538, 0.5842, 0.5458], ["O", 0.1755, 0.247, 0.4677], ["O", 0.5727, 0.7249, 0.9596], ["O", 0.2726, 0.8812, 0.5245], ["Mg", 0.5259, 0.1137, 0.9169], ["O", 0.0974, 0.1896, 0.8559], ["O", 0.0093, 0.3975, 0.6482], ["Ge", 0.305, 0.6217, 0.9053], ["O", 0.4571, 0.3996, 0.6715], ["Ge", 0.2472, 0.992, 0.7842], ["O", 0.2086, 0.3296, 0.6254], ["O", 0.744, 0.7998, 0.6408], ["O", 0.2344, 0.3788, 0.8241], ["O", 0.5308, 0.9219, 0.9072], ["O", 0.3723, 0.2439, 0.5394], ["O", 0.1228, 0.6502, 0.9762], ["O", 0.7519, 0.4881, 0.8625], ["O", 0.6388, 0.9037, 0.7983], ["Ge", 0.854, 0.3783, 0.8491], ["Ge", 0.7788, 0.56, 0.7325], ["Ge", 0.4931, 0.2692, 0.8364], ["Ge", 0.8869, 0.3034, 0.7569], ["O", 0.6774, 0.0061, 0.6041], ["Ge", 0.5923, 0.9923, 0.7038], ["O", 0.0176, 0.7397, 0.7336], ["O", 0.7307, 0.0434, 0.6839], ["Ge", 0.7777, 0.3021, 0.5293], ["Ge", 0.3715, 0.9146, 0.9256], ["O", 0.398, 0.9668, 0.7924], ["O", 0.4911, 0.0133, 0.6646], ["O", 0.5876, 0.6004, 0.6386], ["O", 0.4149, 0.5229, 0.8845], ["O", 0.7121, 0.7313, 0.8908], ["O", 0.4324, 0.4705, 0.5918], ["O", 0.1882, 0.136, 0.7744], ["O", 0.6514, 0.7867, 0.4677], ["Ge", 0.7684, 0.5896, 0.9041], ["O", 0.4568, 0.3513, 0.9643], ["O", 0.8139, 0.0162, 0.4991], ["O", 0.5124, 0.3974, 0.807], ["Mg", 0.2895, 0.3596, 0.5683], ["O", 0.6179, 0.052, 0.4406], ["O", 0.1725, 0.9391, 0.8273], ["O", 0.0282, 0.9914, 0.5399], ["Mg", 0.8345, 0.4018, 0.6595], ["O", 0.1326, 0.576, 0.7843], ["O", 0.8077, 0.5764, 0.6791], ["O", 0.9605, 0.2328, 0.5074], ["O", 0.5741, 0.0877, 0.5246], ["O", 0.6784, 0.3643, 0.6335], ["Ge", 0.1504, 0.4729, 0.6388], ["O", 0.8884, 0.3688, 0.977], ["O", 0.5114, 0.2903, 0.8885], ["O", 0.1038, 0.193, 0.6927], ["Ge", 0.1284, 0.5452, 0.5466], ["Ge", 0.0728, 0.3389, 0.4908], ["O", 0.3944, 0.539, 0.7435], ["O", 0.5817, 0.6015, 0.5457], ["Ge", 0.968, 0.1404, 0.8814], ["O", 0.0466, 0.0287, 0.4598], ["Ge", 0.3036, 0.862, 0.5754], ["Ge", 0.3466, 0.449, 0.7039], ["O", 0.2211, 0.5228, 0.6826], ["O", 0.5857, 0.1433, 0.8252], ["Mg", 0.7223, 0.195, 0.6135], ["Ge", 0.678, 0.0912, 0.4856], ["Ge", 0.1683, 0.2408, 0.7372], ["O", 0.1965, 0.9131, 0.7414], ["O", 0.1694, 0.6124, 0.8762], ["O", 0.1204, 0.3856, 0.5425], ["O", 0.9536, 0.8476, 0.9681], ["O", 0.992, 0.7404, 0.8269], ["Ge", 0.2372, 0.2575, 0.8598], ["Ge", 0.0527, 0.9925, 0.5909], ["Ge", 0.0425, 0.9304, 0.9374], ["Ge", 0.5224, 0.0313, 0.6135], ["O", 0.9635, 0.9334, 0.7806], ["O", 0.5403, 0.6689, 0.7921], ["Ge", 0.5444, 0.4494, 0.63], ["Mg", 0.811, 0.8298, 0.4976], ["O", 0.8377, 0.395, 0.719], ["Ge", 0.04, 0.896, 0.7366], ["Ge", 0.3284, 0.7974, 0.4843], ["O", 0.8878, 0.1547, 0.7417], ["Ge", 0.7884, 0.8917, 0.5998], ["O", 0.3854, 0.3785, 0.4431], ["O", 0.9931, 0.0796, 0.9288], ["O", 0.9943, 0.4491, 0.8424], ["O", 0.6232, 0.34, 0.5414], ["O", 0.7792, 0.6457, 0.505], ["Ge", 0.9672, 0.0762, 0.5006], ["O", 0.7322, 0.2413, 0.4785], ["Ge", 0.6115, 0.6505, 0.4941], ["O", 0.8931, 0.5483, 0.7715], ["Ge", 0.4022, 0.3953, 0.9187], ["O", 0.3019, 0.522, 0.9471], ["Ge", 0.6225, 0.7794, 0.7655], ["O", 0.8989, 0.3617, 0.4377], ["O", 0.2128, 0.7215, 0.4605], ["O", 0.0996, 0.1346, 0.6072], ["O", 0.328, 0.7754, 0.9039], ["Ge", 0.5192, 0.2224, 0.547], ["O", 0.0683, 0.4864, 0.4723], ["O", 0.3727, 0.7261, 0.5886], ["O", 0.0429, 0.8491, 0.8882], ["O", 0.7421, 0.933, 0.9464], ["O", 0.895, 0.2003, 0.6547], ["O", 0.0046, 0.6379, 0.5391], ["O", 0.3571, 0.0637, 0.9128], ["O", 0.3556, 0.1888, 0.8337], ["O", 0.3917, 0.8882, 0.9795], ["Ge", 0.1054, 0.4376, 0.8061], ["Ge", 0.6433, 0.8259, 0.9275], ["Ge", 0.0669, 0.2426, 0.6428], ["O", 0.5967, 0.5404, 0.4581], ["O", 0.7125, 0.5228, 0.946], ["O", 0.4414, 0.7056, 0.5054], ["O", 0.3789, 0.8743, 0.44], ["O", 0.7551, 0.7156, 0.7475], ["O", 0.2981, 0.32, 0.7304], ["Ge", 0.7369, 0.646, 0.6365], ["O", 0.8645, 0.2582, 0.8832], ["O", 0.0529, 0.3351, 0.7643], ["Ge", 0.0354, 0.689, 0.88], ["O", 0.1917, 0.943, 0.952], ["O", 0.1402, 0.5744, 0.6007], ["Ge", 0.0006, 0.6601, 0.7779], ["O", 0.4085, 0.975, 0.5852], ["O", 0.2862, 0.5443, 0.5368], ["Ge", 0.425, 0.6105, 0.5559], ["O", 0.9203, 0.9616, 0.6173], ["O", 0.5378, 0.1852, 0.6013], ["O", 0.2655, 0.3172, 0.9065], ["O", 0.9767, 0.9674, 0.6954], ["Ge", 0.0161, 0.9154, 0.8307], ["O", 0.8101, 0.1965, 0.5652], ["O", 0.9282, 0.6125, 0.906], ["O", 0.1697, 0.8908, 0.602], ["O", 0.5643, 0.8458, 0.7209], ["O", 0.8725, 0.8498, 0.4407], ["Ge", 0.5438, 0.0288, 0.7917], ["O", 0.864, 0.4315, 0.5334]]}, "definitions": "The barrier for holes is the channel's valence edge less the insulator's, and that for electrons is the insulator's conduction edge less the channel's. By our own rule, the glass's valence edge passes over one filled level for every 20 anions, which in oxides usually puts it 0.2 to 0.7 eV under the highest, and with nitrogen can put it further. Its conduction edge passes over up to as many empty levels that are spread over fewer than ten atoms.", "run_times": ["r²SCAN and HSE06 on the channel's crystal in our DFT code (8 atoms): 49 s on 16 vCPUs (AMD EPYC).", "melt, quench and vibrations of the glass with PET-MAD, 6 runs (116 atoms): 2,576 to 3,053 s each on 4 vCPUs (AMD EPYC).", "r²SCAN relaxation of the glass in our DFT code, 6 runs (116 atoms): 198 to 528 s each on 16 vCPUs (AMD EPYC, Intel Xeon).", "levels of the glass in our DFT code, once with HSE06 and twice with dielectric-dependent PBE0, 6 runs (116 atoms): 455 to 645 s each on 16 vCPUs (AMD EPYC).", "melt and quench of the insulator on the channel with PET-MAD, 10 runs (239 atoms): 1,155 to 1,737 s each on 16 vCPUs (AMD EPYC).", "r²SCAN relaxation of the stack in our DFT code, 10 runs (239 atoms): 249 to 513 s each on 16 vCPUs (AMD EPYC, Intel Xeon)."]}